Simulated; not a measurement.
{"formula": "ScRuSbO6", "space_group": "P4_2nm", "property": "Bader charges", "method": {"name": "r²SCAN, with Bader's analysis of the density", "program": "our DFT code", "known_error": "In our tests on over 100 crystals, our DFT code's and VASP's mean charges of an element differed by 0.01 e in the median, and by about 0.3 e at most, in perchlorates, where our DFT code's match a calculation with all the electrons."}, "notes": ["A Bader charge is not an oxidation state: in a salt it's usually smaller, and in an alloy it also counts how the atoms share the space.", "Our own script averages the atoms' charges, and gives any maximum of the density on a bond between two like atoms of a non-metal or metalloid to those atoms.", "The values leave out spin–orbit coupling.", "The remaining notes are on the crystal's structure and ground state.", "The magnetic orders were compared without spin–orbit coupling, which is strong on Ru, and can change which is lowest.", "r²SCAN can choose the wrong magnetic order, or give one to a crystal that really has none."], "caution": "The crystal's structure or ground state is in some doubt; see the notes after the results.", "structure": {"cell": {"a": 4.679, "c": 9.415}, "sites": [["Sc", "2a", 0, 0, 0], ["Ru", "2a", 0, 0, 0.3304], ["Sb", "2a", 0, 0, 0.664], ["O", "4c", 0.1866, 0.1866, 0.4956], ["O", "4c", 0.2004, 0.2004, 0.1661], ["O", "4c", 0.2017, 0.2017, 0.8235]], "relaxed_in": "r²SCAN", "starting_structure": "a calculated one from the Alexandria database"}, "values": {"mean_charges_e": {"Sc": 2.15, "Ru": 1.95, "Sb": 3.04, "O": -1.19}, "mean_basin_volumes_Å3": {"Sc": 8.2, "Ru": 10.9, "Sb": 9.2, "O": 12.5}}, "ground_state": {"method": "r²SCAN", "program": "our DFT code", "energy_above_hull_meV_per_atom": 39, "magnetic_order": "antiferromagnetic"}, "notes_on_the_results": {"notes": ["The remaining notes are on the crystal's structure and ground state.", "Without a U, the gap in r²SCAN of a compound with moments on an open d shell can be several times too narrow."]}, "run_times": {"this_property": ["Our DFT code, r²SCAN single point with Bader charges (36 atoms, 100 k-points, spin-polarised): 59 s on 16 vCPUs (AMD EPYC)."]}}